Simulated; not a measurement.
{"formula": "BaVS3", "space_group": "P6_3/mmc", "property": "surface energy and work function", "of": {"face": "(1 0 -1 1)", "terminations": ["half a plane of S, with V at 0.36 Å beneath it as cut", "half a plane of S, with BaS at 1.36 Å beneath it as cut"]}, "method": {"name": "r²SCAN on a slab", "program": "dft", "known_error": "In our r²SCAN tests on four faces of Fe and Ni, work functions were 0.25 to 1.0 eV too low, and Fe's mean surface energy matched measurement; other magnets' are untested."}, "notes": ["The slab was started in the crystal's magnetic order, and no other was tried at the face.", "The surface stress is rough: in our test on one face of a metal, it went from 0.8 to 1.9 N/m with the mesh and the thickness.", "The moments are sizes, for each element's outermost atoms, however deep those lie. Each is within a sphere whose radius is about 0.4 of its atom's shortest bond, so a change in that bond at the face changes the value by that alone.", "The cut leaves half of one plane on each side, and a face that ends in a whole plane can have very different values.", "The cut breaks 18.2 Ba–S (3.35 to 3.50 Å), 5.5 V–S (2.38 Å) and 1.8 V–V (2.88 Å) bonds per nm², for the two new faces together.", "The slab's two sides differ, so its energy and stress are their means, and any pair of numbers is in the order of the terminations.", "The slab is bare and stoichiometric. A learned potential (PET-OMat) chose its cut and starting positions, from which r²SCAN relaxed it, with its middle held. A reconstruction may have been missed, and no other thickness was tried.", "The remaining notes are on the crystal's structure and ground state.", "A real form can lie above another if it is made at high pressure or temperature. DFT can also misrank two forms, as r²SCAN puts rutile above anatase, and hcp Co above bcc.", "Without a U, r²SCAN can turn an insulating sulfide or selenide with moments into a metal, as r²SCAN did GaV₄S₈ in our tests, though most such metals had no gap in HSE06 either.", "r²SCAN can give a metal moments that are too large, or that the real one lacks, and can choose the wrong order."], "caution": "Some of these results are doubtful; see the notes after them.", "structure": {"cell": {"a": 6.7, "c": 5.769}, "sites": [["Ba", "2c", "1/3", "2/3", 0.25], ["V", "2a", 0, 0, 0], ["S", "6h", 0.8374, 0.6748, 0.25]], "relaxed_in": "r²SCAN", "starting_structure": "a measured one from the Crystallography Open Database", "slab": {"atoms": 30, "thickness_A": 12.3, "surface_cell": {"a": 6.7, "b": 8.84, "gamma": 67.7}}}, "values": {"mean_surface_energy_J_per_m2": 0.25, "work_function_eV": [5.73, 4.67], "mean_tensile_surface_stress_averaged_over_directions_N_per_m": 0.3, "outer_atoms_move_out_from_slab_middle_A": [{"S": 0.38}, {"S": -0.21}], "moment_within_spheres_of_topmost_atoms_μB": [{"V": 0.04}, {"V": 0.36}], "their_moment_within_spheres_in_the_crystal_μB": [{"V": 1.13}, {"V": 1.13}]}, "ground_state": {"method": "r²SCAN", "program": "dft", "energy_above_hull_meV_per_atom": 44, "magnetic_order": "ferromagnetic"}, "notes_on_the_results": {"notes": ["Relaxing moves S atoms by up to 1.7 Å, so the values are of a face that has rearranged, and may no longer end as it was cut.", "The slab has a gap of 0.18 eV, at whose middle the Fermi level is taken.", "The atoms of so soft a crystal can stay where the learned potential left them, with forces under the limit, so the outer atoms' moves are unsure.", "The remaining notes are on the crystal's structure and ground state.", "Another structure of this formula, a measured one (COD 1008375) in space group Cmc2_1, lies 29 meV per atom below the crystal.", "The V ions lie on a symmetry axis and, by a rough count from the net moment, may have their d level partly filled. Uniform strains that split it led to no clearly lower state, but no run started from a Jahn–Teller distortion that alternates from ion to ion. So r²SCAN could have missed a gap that needs such a distortion, or an order of the orbitals or charges."]}, "run_times": {"this_property": ["The learned potential PET-OMat, first guess at the structure, which DFT may not use (10 atoms): 12 s on 4 vCPUs (AMD EPYC).", "The learned potential PET-OMat, screening and relaxations of candidate slabs, 3 runs (at most 96 atoms): from 36 s (1 face) to 5.0 min (12 faces) on 16 vCPUs (AMD EPYC), summing to 7.2 min.", "r²SCAN relaxation in a fixed cell, 3 runs (spin-polarised, cell with vacuum): from 33 s (20 atoms, 42 k-points, 5 steps) to 2.2 min (30 atoms, 30 k-points, 6 steps) on 16 vCPUs (AMD EPYC), summing to 4.2 min.", "r²SCAN single point, 6 runs (spin-polarised): from 32 s (20 atoms, 90 k-points, cell with vacuum) to 6.6 min (10 atoms, 1,008 k-points) on 16 vCPUs, summing to 14 min.", "r²SCAN single point with band energies (30 atoms, 63 k-points, bands at 20 k-points, spin-polarised, cell with vacuum): 2.8 min on 16 vCPUs (AMD EPYC).", "Together these used 7.7 vCPU-hours.", "These runs were for 3 cuts of its faces together."]}}